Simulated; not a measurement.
{"formula": "Ra3Yb4O9", "space_group": "R32", "property": "magnetic ground state among collinear orders", "method": {"name": "r²SCAN", "program": "dft", "known_error": "On compounds of Ce, Yb and the actinides in our tests, it told rightly whether a magnet has a net moment or is an antiferromagnet in 29 of 41, and gave moments to 30 of 43 that have no magnetic order."}, "notes": ["The moments are spins alone, and a site's is that within a sphere whose radius is about 0.4 of its atom's shortest bond.", "A label such as Yb1 counts that element's sites, in the structure's order.", "The values with spin–orbit coupling rest on a further run, with no atom moved and the spins started along c. All the others leave it out.", "Nearly all the compounds of Ra from which the hull is built are copies of like elements' compounds, so a missing competing phase is likelier than usual.", "r²SCAN binds trivalent Yb too weakly, by about 0.6 eV for each Yb atom beyond its usual error, and divalent YbCl₂ by 0.4, in our tests against measurement. It also puts Yb's filled 4f levels too high, which narrows the gap of a compound of divalent Yb or closes it.", "Beside the open 4f shell of trivalent Ce, Eu or Yb, the gap in r²SCAN usually opens at the 4f levels, and was 4 to 8 times too narrow in our tests on five oxides."], "caution": "Some of these results are doubtful; see the notes after them.", "values": {"magnetic_order": "ferromagnetic", "kind_of_order_is_decided_in_this_method": false, "net_moment_μB_per_formula_unit": 4.0, "magnetisation_T": 0.17, "site_moments_μB": {"Yb1": 0.93, "Yb2": 0.93, "O2": 0.03}, "with_spin_orbit": {"sizes_of_spin_moments_μB": {"Yb": 0.85}, "net_spin_moment_μB_per_formula_unit": 3.66}, "without_it_on_the_same_k_points": {"sizes_of_spin_moments_μB": {"Yb": 0.93}, "net_spin_moment_μB_per_formula_unit": 4.0}, "list_of_orders_from_another_structure_or_filling": [{"order": "parallel spins", "energy_meV_per_magnetic_atom": 0}, {"order": "spins opposed in none of the Yb1–Yb2 pairs at 3.11 Å, none of the Yb1–Yb1 pairs at 3.54 Å, all of the Yb2–Yb2 pairs at 4.37 Å and none of the Yb1–Yb2 pairs at 4.41 Å", "energy_meV_per_magnetic_atom": 0.0}, {"order": "spins opposed in all of the Yb1–Yb2 pairs at 3.11 Å, all of the Yb1–Yb1 pairs at 3.54 Å, all of the Yb2–Yb2 pairs at 4.37 Å and none of the Yb1–Yb2 pairs at 4.41 Å", "energy_meV_per_magnetic_atom": 1.5}, {"order": "spins opposed in none of the Yb1–Yb2 pairs at 3.11 Å, all of the Yb1–Yb1 pairs at 3.54 Å, all of the Yb2–Yb2 pairs at 4.37 Å and all of the Yb1–Yb2 pairs at 4.41 Å", "energy_meV_per_magnetic_atom": 2.4}]}, "structure": {"cell": {"a": 6.077, "c": 25.164}, "sites": [["Ra", "3a", 0, 0, 0], ["Ra", "6c", 0, 0, 0.4199], ["Yb", "6c", 0, 0, 0.1579], ["Yb", "6c", 0, 0, 0.2816], ["O", "9d", 0.4932, 0, 0], ["O", "18f", 0.0117, 0.5107, 0.4437]], "relaxed_in": "r²SCAN", "starting_structure": "a guess, made by putting other elements into another crystal's structure, with its cell estimated from like compounds, by learned potentials and a fit to DFT's volumes"}, "ground_state": {"method": "r²SCAN", "program": "dft", "energy_above_hull_meV_per_atom": 0}, "notes_on_the_results": {"notes": ["By their coarse meshes of k-points, the list's energies can be several meV off.", "The runs in the list of orders had another structure, spin state or filling of the orbitals than the ground state, so their energies don't measure the coupling of its spins.", "The crystal's structure is within 0.1 Å of space group R-3m.", "The magnetic order is undecided, since the lowest states are too close to rank with confidence. One of them has opposed spins and no net moment, and the values are for another. The pairs that O bridges at over 140° are Yb–O–Yb at 4.37 Å (178°) and 4.41 Å (172°).", "This is the lowest state found from 29 collinear starts. The list's distances and energies, per Yb, are from rougher runs with fewer k-points, on one structure close to the final one. With the two compared states relaxed and with the full k-points, the best other state lies 0.6 meV per Yb higher. In the rougher runs, an opposed order at +1.5 meV per Yb has a gap in r²SCAN that is 0.16 eV wider than parallel spins'. The list leaves out further states, from +1.8 up.", "Parallel spins gain 136 meV per Yb on leaving the crystal's symmetry, under which the electrons share a degenerate level's orbitals equally. That comes from filling some of those orbitals rather than others, together with the distortion, and mostly from the filling if the atoms hardly move.", "Spin–orbit coupling, which the search of orders leaves out, splits an f shell's levels by itself, so the real crystal may gain nothing by distorting.", "A distortion to a lower symmetry shifts atoms by up to 0.03 Å, which is averaged out in the structure that is given. Before that averaging, Yb1 has 6 O at 2.17 to 2.37 Å."]}}